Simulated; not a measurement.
{"formula": "Ba4Bi3InO12", "space_group": "Im-3m", "property": "orbital make-up of the electronic states", "method": {"name": "r²SCAN, with Löwdin's projections of the states", "program": "our DFT code", "known_error": "In our tests on 61 crystals, our DFT code and VASP agreed within 0.05 eV on a centre and 1 point on a share nine times in ten, but another choice of orbitals often changes a share by 10 to 60% of itself, and typically moves a centre by 0.1 eV, or by 0.3 for an early metal's d and 0.7 for a metal's p."}, "notes": ["Our DFT code projects the states on free atoms' orbitals, made orthogonal by Löwdin's method, and our own script averages over energy, so counts and shares are approximate.", "A shell's centre is the mean energy of the middle 80% of its filled states, over all its element's atoms, and its marks are the means around their 10% and 90% points. Its count includes its share of the bonds, so a formally empty shell has one too.", "What a shell has below the lowest energy that is counted, as in the 2s bands of N, O and F, is left out, so its count can be short.", "Energies are from the Fermi level, and states are counted down to −12 eV, or −17 for Ba 5p, Bi 6s and In 5s. A shell may have gaps between its marks, so its centre is a mean and needn't be a level. Weight in a distant band can pull a mark far out, and the centre too.", "Densities of states are of both spins, and are converged to about 5%, except beside narrow peaks and in dips. Those at the Fermi level are averaged over about 0.1 eV, so beside a steep edge they take in its tail.", "The rest of the states lies in shells that aren't named, such as most elements' outer s, or in no orbital, as between the atoms. Most metals' empty p shells aren't projected on, so their neighbours' counts and shares take in part of that weight.", "The empty d shell of Ba is projected on for the shares, and not for the counts.", "The d shell of Ba is wide enough to take in part of the neighbours' states, so its weight at the Fermi level can be too high.", "These states are calculated without spin–orbit coupling, which would split Ba 5p, Bi 6p and In 5p."], "caution": "The crystal's structure or ground state is in some doubt; see the notes after the results.", "structure": {"cell": {"a": 8.604}, "sites": [["Ba", "8c", 0.25, 0.25, 0.25], ["Bi", "6b", 0, 0.5, 0.5], ["In", "2a", 0, 0, 0], ["O", "12d", 0.25, 0, 0.5], ["O", "12e", 0.2508, 0, 0]], "relaxed_in": "r²SCAN", "starting_structure": "a calculated one from the Alexandria database"}, "values": {"filled_shells": {"Ba 5p": {"electrons_per_atom": 5.9, "centre_eV": -12.65, "lower_mark_eV": -12.8, "upper_mark_eV": -12.4}, "Bi 6s": {"electrons_per_atom": 1.2, "centre_eV": -9.5, "lower_mark_eV": -11.8, "upper_mark_eV": -1.7}, "Bi 6p": {"electrons_per_atom": 1.1, "centre_eV": -5.55, "lower_mark_eV": -7.3, "upper_mark_eV": -3.5}, "In 5s": {"electrons_per_atom": 0.5, "centre_eV": -6.12, "lower_mark_eV": -8.6, "upper_mark_eV": -2.6}, "In 5p": {"electrons_per_atom": 0.7, "centre_eV": -4.38, "lower_mark_eV": -6.4, "upper_mark_eV": -2.5}, "O 2p": {"electrons_per_atom": 5.1, "centre_eV": -3.37, "lower_mark_eV": -6.0, "upper_mark_eV": -2.2}}, "states_at_the_fermi_level_per_eV_per_atom": 0.084, "mean_states_per_eV_per_atom_in_ranges_from_the_fermi_level": {"−1.5 to 0 eV": 0.055, "−0.3 to 0 eV": 0.052, "0 to 0.3 eV": 0.11, "0 to 1.5 eV": 0.11}, "shares_at_the_fermi_level_percent": {"O 2p": 57, "Bi 6s": 26, "Bi 6p": 6, "In 5p": 2, "In 5s": 1, "the rest": 7}, "states_at_the_fermi_level_per_eV_per_atom_of_its_element": {"Ba 5d": 0.001, "Bi 6s": 0.15, "Bi 6p": 0.032, "In 5s": 0.023, "In 5p": 0.027, "O 2p": 0.081}}, "ground_state": {"method": "r²SCAN", "program": "our DFT code", "energy_above_hull_meV_per_atom": 13, "magnetic_order": "none"}, "notes_on_the_results": {"notes": ["Within 1.5 eV of the Fermi level the density of states, per eV and atom and averaged over about 0.1 eV, is highest (0.14) at +1.30 eV. Within 1.5 eV of the Fermi level it is lowest (0.031) at the lower end of that range.", "The remaining notes are on the crystal's structure and ground state.", "By the formula's charges, its Bi has a partly filled s shell, so in the real crystal those ions may split into two valences and open a gap. In our tests BaBiO₃, SrBiO₃ and BiO₂ were metals with one Bi site, but had gaps in lower forms with two."]}, "run_times": {"this_property": ["Our DFT code, r²SCAN single point with density of states, 2 runs (20 atoms, 6×6×6 k-mesh, 11×11×11 k-mesh for the density of states): 17 to 20 s each on 16 vCPUs (AMD EPYC).", "Of these, the runs added for the analysis of the shells (methods run: r²SCAN) used 4.5 vCPU-minutes.", "Of these, the runs added for the analysis of the Fermi level (methods run: r²SCAN) used 5.3 vCPU-minutes.", "A calculation may also rest on runs that weren't added for it."]}}